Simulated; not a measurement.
{"material": "amorphous Dy₀.₆In₀.₄O₁.₅ on 4H-SiC", "family": "amorphous insulators on GaN and silicon carbide", "design": {"channel": "4H-SiC", "host": "Dy", "guest": "In", "share": 0.4, "nitrogen": 0}, "what": "one cell of amorphous Dy₀.₆In₀.₄O₁.₅", "formula": "Dy25In17O63", "method": "Quenched from the melt with the learned potential PET-MAD, which also gave the vibrations, and relaxed with its cell in r²SCAN (our DFT code). The gap with vibrations is from one snapshot, so its difference from the gap at rest is noisy. A gap is at Γ. It passes over one filled level for every 20 anions, and up to as many empty ones that are spread over fewer than ten atoms. The optical permittivity is from r²SCAN in VASP.", "check_against_measurements": {"summary": "Barriers for holes were compared with 18 photoemission values from three groups, mostly of simple oxides on GaN. A change of insulator within one group's values was 0.63 eV off, against 1.03 eV for predicting no change, but among the metal oxides alone it was hardly better than predicting no change. Barriers for electrons failed the same check (1.6 eV off, no better than no change), and oxynitrides, the interface's own dipole and the other properties are unchecked.", "properties": {"barrier for holes": {"bar": "missed, with an error in a change of 0.63 eV, where 0.5 was allowed and predicting no change gives 1.03", "least_change_taken_as_resolved": "0.65 eV"}}, "failed": {"barrier for electrons": "an error in a change of 1.63 eV, against a bar of 0.50 and 1.60 for predicting no change"}}, "known_limit": "Against 12 measured cases on GaN and SiC, ten of this method's conduction edges were within about 0.8 eV, as often high as low. MgO's was about 3 eV too low, and that of an oxide of Al and Ti 1.5 eV too high. So a change in the barrier for electrons between insulators was no better than predicting none. Where our DFT code holds a lanthanide's 4f shell in the core, it uses pslibrary's PAW files with an added f projector. That projector was set by agreement with VASP, so a repeat in VASP isn't wholly independent.", "caveats": ["The learned potential treated Dy as Y. DFT has Dy with its 4f shell in the core, so the edges leave out any 4f levels.", "By our own rule, a cell is partly crystallised if its cations' strongest Bragg peak is over half a perfect crystal's. Glassy ones have 0.15 to 0.4 of it, and some lie between.", "The hybrid's gaps of these glasses can miss those of real films by about 2 eV either way. Silica's is 9.9 eV against a measured 8.9 (Afanas'ev and Stesmans, 2000), and MgO's barriers on GaN are 2.3 eV for holes and 0.1 for electrons, against a measured 1.2 and 2.8 (Supardan and colleagues, 2019)."], "quench_ps": 14.1, "partly_crystallised": false, "density_g_cm3": 7.681, "optical_permittivity_zz": 4.003, "gap_ev": {"r2scan": 2.541, "hse06": 3.488, "dielectric_dependent_pbe0": 4.217, "dielectric_dependent_pbe0_with_vibrations": 4.132}, "cations": {"Dy": {"anions_around": 6.28, "median_bond_angstrom": 2.293}, "In": {"anions_around": 5.176, "median_bond_angstrom": 2.151}}, "largest_force_left_ev_angstrom": 0.053, "structure_from_learned_potential": {"lattice_angstrom": [[11.538, 0.0, 0.0], [0.0, 11.538, 0.0], [0.0, 0.0, 11.538]], "sites_fractional": [["O", 0.2368, 0.7161, 0.725], ["O", 0.6747, 0.1541, 0.3978], ["O", 0.0079, 0.8502, 0.3215], ["O", 0.8751, 0.5889, 0.392], ["O", 0.5988, 0.774, 0.0474], ["O", 0.9625, 0.5169, 0.9379], ["In", 0.998, 0.8455, 0.5051], ["In", 0.4577, 0.0353, 0.4731], ["Dy", 0.8241, 0.4399, 0.0388], ["O", 0.8233, 0.8229, 0.4489], ["Dy", 0.0925, 0.2637, 0.148], ["O", 0.5557, 0.2745, 0.911], ["O", 0.727, 0.5252, 0.8872], ["In", 0.0203, 0.6684, 0.0377], ["In", 0.1053, 0.4285, 0.8461], ["O", 0.0035, 0.0161, 0.5726], ["Dy", 0.7663, 0.9998, 0.4668], ["In", 0.5137, 0.586, 0.6282], ["O", 0.6984, 0.3918, 0.3761], ["O", 0.9793, 0.1239, 0.0907], ["Dy", 0.9554, 0.1663, 0.9057], ["Dy", 0.5823, 0.6118, 0.9701], ["Dy", 0.7479, 0.8865, 0.0158], ["O", 0.8045, 0.2886, 0.9141], ["O", 0.9346, 0.3605, 0.1886], ["O", 0.9282, 0.7485, 0.6468], ["Dy", 0.0228, 0.4944, 0.3142], ["O", 0.3945, 0.3692, 0.4552], ["O", 0.3164, 0.7657, 0.9574], ["O", 0.4207, 0.5097, 0.9996], ["Dy", 0.6706, 0.3743, 0.7815], ["O", 0.0202, 0.5111, 0.7012], ["O", 0.4035, 0.6587, 0.502], ["O", 0.1668, 0.9372, 0.1727], ["In", 0.1516, 0.5961, 0.6147], ["O", 0.4465, 0.9241, 0.1976], ["Dy", 0.8944, 0.9141, 0.7621], ["O", 0.9111, 0.0916, 0.3405], ["O", 0.1984, 0.2067, 0.5575], ["Dy", 0.1839, 0.8646, 0.8602], ["O", 0.6465, 0.4826, 0.1101], ["O", 0.4665, 0.9179, 0.6136], ["O", 0.8605, 0.5929, 0.1597], ["In", 0.7173, 0.5317, 0.2735], ["Dy", 0.333, 0.3211, 0.6326], ["Dy", 0.8791, 0.6254, 0.7976], ["Dy", 0.5983, 0.2945, 0.5053], ["O", 0.4953, 0.6531, 0.7946], ["O", 0.7499, 0.9599, 0.6487], ["O", 0.4677, 0.1691, 0.5962], ["In", 0.3022, 0.0304, 0.2401], ["O", 0.181, 0.1669, 0.2942], ["Dy", 0.496, 0.7835, 0.3288], ["In", 0.9726, 0.9781, 0.1922], ["O", 0.6324, 0.7051, 0.5793], ["O", 0.6043, 0.0197, 0.046], ["O", 0.1222, 0.281, 0.9609], ["O", 0.9613, 0.3222, 0.4329], ["O", 0.1852, 0.4092, 0.2328], ["O", 0.1846, 0.5503, 0.9705], ["O", 0.1487, 0.748, 0.4907], ["O", 0.0165, 0.2639, 0.7407], ["Dy", 0.6028, 0.0514, 0.2314], ["Dy", 0.413, 0.0485, 0.7491], ["O", 0.6715, 0.2301, 0.1494], ["O", 0.4117, 0.4382, 0.2337], ["O", 0.7668, 0.788, 0.8399], ["O", 0.3427, 0.2227, 0.1146], ["In", 0.2819, 0.1856, 0.9539], ["O", 0.2458, 0.962, 0.6959], ["Dy", 0.8358, 0.7626, 0.2653], ["In", 0.6838, 0.1583, 0.9703], ["O", 0.1685, 0.5102, 0.4562], ["In", 0.3225, 0.6096, 0.8588], ["O", 0.0503, 0.0175, 0.8286], ["O", 0.3215, 0.9116, 0.4006], ["O", 0.4301, 0.1385, 0.3229], ["In", 0.338, 0.5311, 0.387], ["In", 0.324, 0.2901, 0.3024], ["O", 0.812, 0.0351, 0.9031], ["O", 0.2912, 0.2042, 0.7793], ["Dy", 0.9093, 0.3698, 0.6116], ["O", 0.522, 0.4117, 0.6561], ["Dy", 0.0585, 0.1583, 0.4407], ["O", 0.3125, 0.0123, 0.9293], ["O", 0.5899, 0.9373, 0.3961], ["O", 0.2578, 0.4734, 0.7347], ["O", 0.5319, 0.9438, 0.8411], ["O", 0.6525, 0.6915, 0.3026], ["Dy", 0.3049, 0.8229, 0.5785], ["Dy", 0.8087, 0.252, 0.2966], ["In", 0.1323, 0.1129, 0.6965], ["Dy", 0.5112, 0.3502, 0.0904], ["O", 0.7903, 0.5177, 0.6557], ["Dy", 0.1844, 0.7862, 0.2901], ["In", 0.2809, 0.5405, 0.1274], ["O", 0.7673, 0.9422, 0.2123], ["O", 0.9213, 0.8218, 0.0942], ["O", 0.021, 0.7597, 0.8773], ["In", 0.7977, 0.6603, 0.5366], ["Dy", 0.4515, 0.8938, 0.0063], ["O", 0.1108, 0.6355, 0.1932], ["Dy", 0.6201, 0.8414, 0.7155], ["O", 0.342, 0.6673, 0.2606], ["O", 0.7411, 0.2822, 0.6328]]}, "structure_after_r2scan": {"lattice_angstrom": [[11.435, -0.08, -0.253], [-0.08, 11.383, 0.122], [-0.253, 0.122, 11.672]], "sites_fractional": [["O", 0.2265, 0.7218, 0.726], ["O", 0.6761, 0.1594, 0.4027], ["O", 0.0068, 0.8574, 0.324], ["O", 0.9184, 0.6154, 0.4253], ["O", 0.5979, 0.761, 0.0485], ["O", 0.9621, 0.5236, 0.9476], ["In", 0.9922, 0.8419, 0.5048], ["In", 0.467, 0.0405, 0.4746], ["Dy", 0.8276, 0.4386, 0.0471], ["O", 0.8157, 0.8305, 0.4441], ["Dy", 0.1095, 0.2709, 0.1459], ["O", 0.5547, 0.2543, 0.8923], ["O", 0.7308, 0.5183, 0.8784], ["In", 0.0373, 0.6745, 0.0345], ["In", 0.1035, 0.432, 0.8489], ["O", 0.9966, 0.0225, 0.5591], ["Dy", 0.7773, 0.0099, 0.4814], ["In", 0.5142, 0.5851, 0.6213], ["O", 0.6946, 0.402, 0.3803], ["O", 0.0051, 0.118, 0.088], ["Dy", 0.9591, 0.1653, 0.907], ["Dy", 0.5875, 0.6135, 0.9455], ["Dy", 0.7456, 0.8763, 0.0182], ["O", 0.8073, 0.2846, 0.922], ["O", 0.9486, 0.3505, 0.1866], ["O", 0.9208, 0.7546, 0.6514], ["Dy", 0.0057, 0.496, 0.3169], ["O", 0.3976, 0.3773, 0.4494], ["O", 0.3197, 0.7619, 0.9555], ["O", 0.4247, 0.5061, 0.9796], ["Dy", 0.6761, 0.3658, 0.778], ["O", 0.0127, 0.5156, 0.7088], ["O", 0.3915, 0.6612, 0.5019], ["O", 0.172, 0.9251, 0.1729], ["In", 0.1382, 0.6006, 0.6142], ["O", 0.454, 0.9166, 0.2071], ["Dy", 0.8939, 0.9078, 0.7726], ["O", 0.9018, 0.0992, 0.3306], ["O", 0.1878, 0.2167, 0.5558], ["Dy", 0.1885, 0.8689, 0.8553], ["O", 0.6432, 0.479, 0.0794], ["O", 0.4671, 0.9271, 0.6192], ["O", 0.8356, 0.5552, 0.2043], ["In", 0.6455, 0.5183, 0.2521], ["Dy", 0.3274, 0.3287, 0.6275], ["Dy", 0.875, 0.6226, 0.7972], ["Dy", 0.5981, 0.2999, 0.5051], ["O", 0.4902, 0.6631, 0.778], ["O", 0.7491, 0.9613, 0.6573], ["O", 0.4624, 0.1755, 0.5934], ["In", 0.3049, 0.0212, 0.247], ["O", 0.1936, 0.1693, 0.2927], ["Dy", 0.499, 0.7798, 0.3571], ["In", 0.9607, 0.9781, 0.1929], ["O", 0.6217, 0.7154, 0.5657], ["O", 0.6051, 0.0154, 0.0522], ["O", 0.1225, 0.2835, 0.9584], ["O", 0.9534, 0.3229, 0.4314], ["O", 0.2157, 0.423, 0.242], ["O", 0.1888, 0.553, 0.9793], ["O", 0.1473, 0.7515, 0.4934], ["O", 0.0111, 0.2678, 0.7413], ["Dy", 0.613, 0.0434, 0.2364], ["Dy", 0.4197, 0.057, 0.7534], ["O", 0.6725, 0.2316, 0.1455], ["O", 0.458, 0.4365, 0.2197], ["O", 0.7598, 0.7773, 0.8446], ["O", 0.338, 0.245, 0.1017], ["In", 0.2764, 0.1845, 0.9464], ["O", 0.2473, 0.9695, 0.6959], ["Dy", 0.8384, 0.7428, 0.272], ["In", 0.6886, 0.1499, 0.9718], ["O", 0.1565, 0.4995, 0.4705], ["In", 0.32, 0.6111, 0.8525], ["O", 0.0513, 0.0207, 0.8238], ["O", 0.3245, 0.9131, 0.4066], ["O", 0.4406, 0.136, 0.3148], ["In", 0.3114, 0.5312, 0.39], ["In", 0.351, 0.2944, 0.2912], ["O", 0.8164, 0.0276, 0.9107], ["O", 0.2906, 0.2086, 0.7747], ["Dy", 0.9089, 0.3749, 0.606], ["O", 0.5215, 0.4104, 0.6572], ["Dy", 0.0597, 0.1614, 0.4267], ["O", 0.317, 0.0129, 0.9309], ["O", 0.5976, 0.9395, 0.4067], ["O", 0.2519, 0.475, 0.7367], ["O", 0.5329, 0.9369, 0.8477], ["O", 0.6485, 0.6825, 0.316], ["Dy", 0.3038, 0.8281, 0.5846], ["Dy", 0.8041, 0.265, 0.2996], ["In", 0.1248, 0.1183, 0.6901], ["Dy", 0.5129, 0.3379, 0.0622], ["O", 0.7808, 0.519, 0.6509], ["Dy", 0.1778, 0.7808, 0.2957], ["In", 0.3112, 0.5405, 0.1223], ["O", 0.7716, 0.9311, 0.2056], ["O", 0.9137, 0.7997, 0.0967], ["O", 0.0214, 0.7694, 0.8777], ["In", 0.7884, 0.6635, 0.5313], ["Dy", 0.4532, 0.8894, 0.016], ["O", 0.089, 0.6369, 0.2053], ["Dy", 0.615, 0.841, 0.7172], ["O", 0.3418, 0.6615, 0.2612], ["O", 0.7445, 0.2796, 0.6315]]}, "run_times": ["r²SCAN and HSE06 on the channel's crystal in our DFT code (8 atoms): 8 s on 16 vCPUs (Intel Xeon).", "melt, quench and vibrations of the glass with PET-MAD, 6 runs (105 atoms): 1,919 to 2,367 s each on 4 vCPUs (AMD EPYC).", "r²SCAN relaxation of the glass in our DFT code, 6 runs (105 atoms): 134 to 602 s each on 16 vCPUs (AMD EPYC, Intel Xeon).", "levels of the glass in our DFT code, once with HSE06 and twice with dielectric-dependent PBE0, 6 runs (105 atoms): 254 to 641 s each on 16 vCPUs (AMD EPYC, Intel Xeon).", "melt and quench of the insulator on the channel with PET-MAD, 10 runs (280 atoms): 1,009 to 1,487 s each on 16 vCPUs (AMD EPYC).", "r²SCAN relaxation of the stack in our DFT code, 10 runs (376 atoms): 245 to 602 s each on 16 vCPUs (AMD EPYC, Intel Xeon)."]}